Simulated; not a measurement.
{"formula": "CoRh6Ir5", "space_group": "Immm", "property": "plasma frequency and Fermi velocity", "method": {"name": "r²SCAN", "program": "The DFT code and BoltzTraP2 26.3.1", "known_error": "In our tests on 28 metals, its plasma frequencies missed the measured ones by 13% in the median and were mostly too high, most of all in the magnets Fe and FeSn, at 1.7 and 2.6 times the measured."}, "notes": ["These are the figures of the magnetic order that is given, and can change much with that order.", "The remaining notes are on the crystal's structure and ground state.", "r²SCAN puts the magnetic metals Cr, Fe and Co too low in energy beside many of their compounds, so one that has been made can seem unstable, most of all where that element is among its competing phases.", "r²SCAN can give a metal moments that are too large, or that the real one lacks, and can choose the wrong order."], "caution": "Some of these results are doubtful; see the notes after them.", "values": {"plasma_frequency_eV": null, "rms_fermi_velocity_1e5_m_per_s": null, "resistivity_times_mean_free_path_1e-16_ohm_m2": null}, "structure": {"cell": {"a": 3.794, "b": 7.633, "c": 11.381}, "sites": [["Co", "2a", 0, 0, 0], ["Rh", "4h", 0, 0.2514, 0.5], ["Rh", "8l", 0, 0.2485, 0.1653], ["Ir", "2d", 0.5, 0, 0.5], ["Ir", "4i", 0, 0, 0.3312], ["Ir", "4j", 0.5, 0, 0.1647]], "relaxed_in": "r²SCAN", "starting_structure": "a calculated one from the Alexandria database"}, "ground_state": {"method": "r²SCAN", "program": "dft", "energy_above_hull_meV_per_atom": 25, "magnetic_order": "antiferromagnetic"}, "notes_on_the_results": {"notes": ["The sums over the Fermi surface are at 300 K, without spin–orbit coupling. The plasma frequency is Drude's, unscreened. All electrons are taken to have one mean free path λ, which isn't calculated. Correlations that make electrons heavier are left out. The figures below failed a check, so they are only a guide, and aren't given as values.", "The plasma frequency is 5.03 eV along a, 4.83 along b and 4.47 along c, with a root mean square of 4.78. The root-mean-square velocity is 3.38 × 10⁵ m/s. On their own k-mesh, these sums have 1.05 states per eV and atom at the Fermi level.", "The resistivity times λ is 7.30 × 10⁻¹⁶ Ω m² along a, 7.92 along b and 8.85 along c, with a harmonic mean of 7.97.", "These figures fail our check of the slopes at some points, where the interpolated ones are about 7% too shallow."]}, "run_times": {"this_property": ["r²SCAN single point with band energies, 99 runs (24 atoms, 270 k-points, spin-polarised): from 64 s to 5.5 min (both of those: bands at 216 k-points) on 16 vCPUs, summing to 3.6 h.", "BoltzTraP2, band interpolation and Boltzmann transport, 5 runs (24 atoms): from 7 s (44 bands, 50 irreducible k-points) to 56 s (44 bands, 1,944 irreducible k-points) on 4 vCPUs (AMD EPYC), summing to 93 s.", "BoltzTraP2, band interpolation and Boltzmann transport, 2 runs (24 atoms, 44 bands): 2.7 min (5,229 irreducible k-points) and 9.7 min (10,912 irreducible k-points) on 32 vCPUs.", "Together these used 65 vCPU-hours."]}}